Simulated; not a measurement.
{"formula": "KFeCl4", "space_group": "Pnna", "property": "magnetocrystalline anisotropy and orbital moments", "method": {"name": "r²SCAN with spin–orbit coupling, in the projected form, by second variation, without the spins' canting", "program": "dft", "known_error": "On insulators with first-row d³ or high-spin d⁵ ions in our tests, it missed the measured anisotropy by up to 0.35 meV per magnetic atom. On eight of those in the DFT code, second variation missed by up to 0.13 meV, which was half of that crystal's measured value, and gave the wrong sign for one with a tiny anisotropy. r²SCAN has no unique form for spins that can tilt. On 60 random magnets with small cells, in the DFT code but with older PAW data and coarser k-meshes, the spin–orbit part in its multicollinear form, which we trust less, differed from the projected form's by a median of 21%, and had the other sign for 6."}, "notes": ["These values belong to the calculated collinear order, which may well not be the real one, and another order would have others.", "The anisotropy is for 0 K, and includes the dipolar energy. We haven't tested the orbital moments against measurements.", "An element's sites are numbered as they come in the structure.", "The remaining notes are on the crystal's structure and ground state.", "In our tests on five chlorides and bromides, the gap in r²SCAN with a U was up to 1.5 eV too narrow.", "r²SCAN+U+rVV10 can choose the wrong magnetic order, or give one to a crystal that really has none."], "caution": "Some of these results are doubtful; see the notes after them.", "structure": {"cell": {"a": 7.296, "b": 9.642, "c": 9.531}, "sites": [["K", "4d", 0.1787, 0.25, 0.25], ["Fe", "4c", 0.25, 0, 0.6838], ["Cl", "8e", 0.0086, 0.0455, 0.8165], ["Cl", "8e", 0.1674, 0.679, 0.9468]], "relaxed_in": "r²SCAN+U+rVV10 (U = 2.5 eV on Fe)", "starting_structure": "a calculated one from the Materials Cloud three-dimensional crystals database, as copied in the data set Massive Atomic Diversity"}, "values": {"anisotropy_constant_MJ_per_m3": 0.033, "anisotropy_energy_meV_per_magnetic_atom": 0.034, "easy_axis": "b", "hard_axis": "a", "direction_is_clear_of_the_known_error": false, "orbital_moments_μB": {"spins along b": {"Fe": 0.028, "Cl1": 0.005, "Cl2": 0.003}, "spins along c": {"Fe": 0.029, "Cl1": 0.004, "Cl2": 0.004}}}, "ground_state": {"method": "r²SCAN+U+rVV10", "program": "dft", "energy_above_hull_meV_per_atom": 0, "magnetic_order": "antiferromagnetic"}, "notes_on_the_results": {"notes": ["In the calculated order, spins are parallel out to 4.98 Å, and opposed in all of the Fe–Fe pairs at 5.06 Å and in all at 7.04 Å. The real crystal's pattern can be another.", "Spin–orbit coupling is added to the collinear state by second variation. In r²SCAN the spin moments within atomic spheres are Fe ±3.81, Cl1 ±0.16, Cl2 ±0.16 μB. This calculation leaves out the U, so its moments and gap differ from the ground state's. Without spin–orbit coupling, and on a rough k-mesh, the gap is about 2.3 eV.", "The easiest direction comes out as b. Spins along c cost 0.0344 meV per magnetic atom more, and along a, the hardest, 0.0708. The barrier between the first two is K = 0.0329 MJ/m³. K is less than semilocal functionals usually miss by in an insulator, so which direction is easier isn't settled.", "In meV per magnetic atom, the energy along c less that along b is made of −0.0055 from spin–orbit coupling in second variation and +0.0399 from the dipolar fields between the atoms (without a sample's shape). Half the change in each element's spin–orbit energy is K −0.0002, Fe −0.0055, Cl +0.0001. That splits what two elements cause together equally between them, and would add up to the first part if second order were exact.", "Orbital moments are means over a site's atoms, projected on orthogonalised (Löwdin) atomic orbitals, in second variation, and positive where parallel to the atom's spin.", "The dipolar part is summed over the spin density of the run without spin–orbit coupling. It leaves out each atom's field on itself, taking an atom to be all the points that lie nearest to it. With touching spheres as the atoms, it would be +0.0398 meV per magnetic atom, in place of +0.0399.", "In its projected form, r²SCAN sees the spin density only along the direction that is being tested, so a tilt of the spins away from that direction has no exchange field. Symmetry lets the spins cant when they lie along some of these directions. The projected form leaves out the energy of that canting, which can exceed the whole anisotropy, and reverse its sign. Second variation in the multicollinear form, which includes canting but can also give an ion a false anisotropy, above all one of spin ½, would make the whole energy along c less that along b +0.0355 meV per magnetic atom, in place of +0.0344.", "The finest k-mesh has 128 points, with a smearing of 0.05 eV. The directions are compared by their free energies at that smearing. The PAW data and the cutoff, of 561 eV, are the defaults of the DFT code.", "The remaining notes are on the crystal's structure and ground state.", "The crystal's relaxation began in space group P2_1/c with 24 atoms in the primitive cell, and ended within 0.03 Å of the higher symmetry of space group Pnna."]}, "run_times": {"this_property": ["r²SCAN single point (24 atoms, 16 k-points, spin-polarised): 1.7 min on 8 vCPUs (Intel Xeon).", "NumPy and SciPy, dipolar sum over the spin density: 33 s on 8 vCPUs (Intel Xeon).", "r²SCAN single point with force-theorem magnetic anisotropy, continued from the converged state, 3 runs (24 atoms, 16 k-points, spin-polarised): from 66 s to 6.9 min (128-point k-mesh for the non-self-consistent bands) on 8 vCPUs (Intel Xeon), summing to 12 min.", "Together these used 1.9 vCPU-hours."]}}